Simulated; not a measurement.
{"formula": "Mn3C", "space_group": "Cmcm", "property": "plasma frequency and Fermi velocity", "method": {"name": "r²SCAN", "program": "The DFT code and BoltzTraP2 26.3.1", "known_error": "In our tests on 28 metals, its plasma frequencies missed the measured ones by 13% in the median and were mostly too high, most of all in the magnets Fe and FeSn, at 1.7 and 2.6 times the measured."}, "notes": ["BoltzTraP2 interpolated the bands from 1020 irreducible k-points. The sums over the Fermi surface are at 300 K, without spin–orbit coupling. The plasma frequency is Drude's, unscreened. All electrons are taken to have one mean free path λ, which isn't calculated. Correlations that make electrons heavier are left out.", "These are the figures of the magnetic order that is given, and can change much with that order.", "The remaining notes are on the crystal's structure and ground state.", "r²SCAN can give a metal moments that are too large, or that the real one lacks, and can choose the wrong order.", "r²SCAN's large moments on Mn made several metals' volumes over 5% too large in our tests."], "caution": "The crystal's structure or ground state is in some doubt; see the notes after the results.", "values": {"plasma_frequency_eV": 2.97, "rms_fermi_velocity_1e5_m_per_s": 2.46, "resistivity_times_mean_free_path_1e-16_ohm_m2": 15.2, "lowest_plasma_frequency_eV": 2.42, "highest_plasma_frequency_eV": 3.3, "resistivity_times_mean_free_path_along_best_axis_1e-16_ohm_m2": 12.7, "resistivity_times_mean_free_path_along_worst_axis_1e-16_ohm_m2": 21.9, "spin_polarisation_of_current_percent": 39}, "structure": {"cell": {"a": 2.848, "b": 8.695, "c": 6.871}, "sites": [["Mn", "4c", 0, 0.0878, 0.25], ["Mn", "8f", 0, 0.3606, 0.0673], ["C", "4c", 0, 0.7589, 0.25]], "relaxed_in": "r²SCAN", "starting_structure": "a calculated one from the Alexandria database"}, "ground_state": {"method": "r²SCAN", "program": "dft", "energy_above_hull_meV_per_atom": 137, "magnetic_order": "ferrimagnetic"}, "notes_on_the_results": {"notes": ["The plasma frequency is 3.30 eV along c, 3.11 along a and 2.42 along b, with a root mean square of 2.97.", "The resistivity times λ is 12.7 × 10⁻¹⁶ Ω m² along c, 13.8 along a and 21.9 along b, with a harmonic mean of 15.2.", "The mean plasma frequency is 2.47 eV for the majority spin and 1.64 eV for the minority spin, which add in squares. In these sums the two spins have 0.20 and 0.40 states per eV and atom, with root-mean-square velocities of 3.54 and 1.67 × 10⁵ m/s. With one relaxation time, the current's spin polarisation is 39%, in favour of the majority spin.", "The remaining notes are on the crystal's structure and ground state.", "Another structure of this formula, one built by analogy with a form of Fe₃C, in space group P6_322, lies 69 meV per atom below the crystal.", "Another structure of this formula, one from the Materials Project in space group Pnma, lies 40 meV per atom below the crystal.", "A non-collinear magnetic order, of which none was calculated, is likely to be lower.", "In its magnetic order, a distortion shifts atoms by up to 0.07 Å, which is averaged out in the structure that is given."]}, "run_times": {"this_property": ["r²SCAN single point with band energies, 6 runs (8 atoms, 960 k-points, spin-polarised): from 22 s (bands at 168 k-points) to 34 s (bands at 510 k-points) on 16 vCPUs (AMD EPYC), summing to 2.7 min.", "BoltzTraP2, band interpolation and Boltzmann transport, 3 runs (8 atoms, 8 bands): from 5 s (168 irreducible k-points) to 11 s (1,020 irreducible k-points) on 4 vCPUs (AMD EPYC), summing to 21 s.", "Together these used 45 vCPU-minutes."]}}